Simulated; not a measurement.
{"formula": "BaHf(PO4)2", "space_group": "P-3m1", "property": "phonon spectrum", "method": {"name": "harmonic phonons by finite displacements in r²SCAN", "program": "Our DFT code for the forces and phonopy 4.13 for the interpolation, with our own scripts for the force constants and sums", "known_error": "In our tests of r²SCAN, 11 of 136 crystals with a measured structure had an imaginary mode, and in 7 crystals whose lowest mode was at 20i to 73i cm⁻¹, VASP's lay within 9 cm⁻¹ of it."}, "notes": ["The force constants are from frozen waves at 4 distinct wavevectors, on a superlattice that is at least 10 Å across.", "The LO–TO splitting is from Born charges and ε∞ found by perturbation theory in our DFT code with r²SCAN.", "The optical frequencies at Γ are without the shift of the longitudinal modes.", "The zone's boundary is listed only where a wave doubles the cell.", "The dispersion's lines are in the reciprocal axes of the conventional cell, and run from Γ up to the wave that doubles the primitive cell. A point with * is interpolated, which is least sure for the lowest branches, and can make a real mode imaginary. At ζ = 0 the longitudinal modes have their shift for that direction.", "A negative frequency is an imaginary one.", "The values leave out spin–orbit coupling.", "The remaining notes are on the crystal's structure and ground state.", "The gap in r²SCAN is typically 20 to 30% too narrow, by our tests."], "caution": "Some of these results are doubtful; see the notes after them.", "structure": {"cell": {"a": 5.263, "c": 7.517}, "sites": [["Ba", "1a", 0, 0, 0], ["Hf", "1b", 0, 0, 0.5], ["P", "2d", "1/3", "2/3", 0.256], ["O", "2d", "1/3", "2/3", 0.0559], ["O", "6i", 0.1752, 0.8248, 0.3292]], "relaxed_in": "r²SCAN", "starting_structure": "a calculated one from the Materials Cloud three-dimensional crystals database, as copied in the data set Massive Atomic Diversity"}, "values": {"has_imaginary_modes": true, "most_imaginary_frequency_cm-1": -62, "most_imaginary_at": "Γ", "highest_frequency_cm-1": 1215, "optical_frequencies_at_gamma_cm-1": [-62, 53, 53, 71, 71, 104, 124, 145, 145, 219, 219, 232, 232, 269, 279, 377, 377, 415, 415, 520, 561, 596, 596, 597, 597, 979, 979, 1000, 1000, 1044, 1069, 1124, 1211], "highest_longitudinal_frequency_at_gamma_cm-1": 1212, "frequencies_at_zone_boundary_cm-1": {"A": [-62, -41, -41, 53, 53, 66, 66, 72, 104, 128, 181, 181, 189, 189, 236, 236, 275, 334, 381, 381, 412, 412, 556, 560, 595, 595, 598, 598, 980, 980, 1000, 1000, 1054, 1070, 1208, 1215], "L": [-38, 46, 73, 78, 85, 107, 122, 129, 177, 178, 184, 213, 215, 217, 243, 248, 257, 261, 362, 388, 404, 410, 528, 535, 596, 600, 611, 622, 982, 1002, 1020, 1037, 1046, 1133, 1136, 1200], "M": [-11, 36, 36, 66, 67, 107, 128, 151, 168, 174, 180, 206, 225, 237, 238, 243, 260, 272, 359, 390, 393, 412, 529, 536, 593, 602, 612, 621, 981, 1002, 1014, 1041, 1045, 1132, 1145, 1203]}, "dispersion_cm-1": {"(ζ, 0, 0)": {"ζ = 0": [-62, 0, 0, 0, 53, 67, 71, 71, 104, 124, 145, 148, 219, 232, 232, 269, 279, 310, 377, 381, 415, 415, 520, 561, 596, 597, 597, 602, 979, 1000, 1000, 1044, 1069, 1124, 1146, 1211], "ζ = 1/4*": [-31, 40, 44, 64, 65, 106, 111, 114, 127, 145, 168, 183, 216, 224, 238, 245, 258, 302, 369, 391, 404, 410, 521, 550, 589, 604, 605, 614, 982, 1000, 1008, 1044, 1053, 1127, 1152, 1205], "ζ = 1/2": [-11, 36, 36, 66, 67, 107, 128, 151, 168, 174, 180, 206, 225, 237, 238, 243, 260, 272, 359, 390, 393, 412, 529, 536, 593, 602, 612, 621, 981, 1002, 1014, 1041, 1045, 1132, 1145, 1203]}, "(ζ, ζ, 0)": {"ζ = 0": [-62, 0, 0, 0, 53, 67, 71, 71, 104, 124, 145, 148, 219, 232, 232, 269, 279, 310, 377, 381, 415, 415, 520, 561, 596, 597, 597, 602, 979, 1000, 1000, 1044, 1069, 1124, 1146, 1211], "ζ = 1/3*": [-32, 53, 53, 101, 113, 113, 143, 143, 147, 202, 202, 208, 222, 222, 226, 252, 252, 256, 364, 388, 388, 412, 530, 530, 592, 602, 620, 620, 996, 996, 1014, 1046, 1046, 1138, 1138, 1192], "ζ = 1/2": [-11, 36, 36, 66, 67, 107, 128, 151, 168, 174, 180, 206, 225, 237, 238, 243, 260, 272, 359, 390, 393, 412, 529, 536, 593, 602, 612, 621, 981, 1002, 1014, 1041, 1045, 1132, 1145, 1203]}, "(0, 0, ζ)": {"ζ = 0": [-62, 0, 0, 0, 53, 53, 71, 71, 104, 145, 145, 157, 219, 219, 232, 232, 269, 335, 377, 377, 415, 415, 555, 561, 596, 596, 597, 597, 979, 979, 1000, 1000, 1054, 1069, 1211, 1212], "ζ = 1/4*": [-62, 10, 10, 34, 34, 45, 72, 72, 104, 145, 159, 159, 208, 208, 234, 234, 272, 335, 379, 379, 413, 413, 555, 560, 595, 595, 598, 598, 979, 979, 1000, 1000, 1054, 1070, 1209, 1214], "ζ = 1/2": [-62, -41, -41, 53, 53, 66, 66, 72, 104, 128, 181, 181, 189, 189, 236, 236, 275, 334, 381, 381, 412, 412, 556, 560, 595, 595, 598, 598, 980, 980, 1000, 1000, 1054, 1070, 1208, 1215]}}, "density_of_states": {"bin_width_cm-1": 100, "percent_of_modes": [14, 17, 18, 7, 4, 9, 7, 0, 0, 5, 10, 6, 2], "percent_imaginary": 1.5}, "mean_frequency_cm-1": null, "zero_point_energy_meV_per_atom": null, "vibrational_entropy_J_per_K_mol_atoms": null, "isochoric_heat_capacity_J_per_K_mol_atoms": null}, "ground_state": {"method": "r²SCAN", "program": "our DFT code", "energy_above_hull_meV_per_atom": 8, "magnetic_order": "none"}, "notes_on_the_results": {"notes": ["There are imaginary modes at 4 of the 4 wavevectors that were calculated. The lowest calculated mode is 62i cm⁻¹ at Γ. It has 100% of its kinetic energy on O, and moves the atoms mostly perpendicular to c. O moves furthest. So the crystal would distort at 0 K, unless zero-point motion prevents it. Heat can make such a structure stable, which harmonic phonons can't show.", "The sums over the modes don't count as values, since they need every mode to be real. With every imaginary mode, which is 1.5% of all, taken as a real one of the same size, the sums over the zone give a mean frequency of 455 cm⁻¹, a zero-point energy of 84.7 meV per atom, and at 298 K an entropy of 21.4 and a heat capacity of 17.0 J/(K·mol of atoms). The lowest gap in the spectrum runs from 335 to 359 cm⁻¹.", "The remaining notes are on the crystal's structure and ground state.", "The crystal lies 8 meV per atom above another structure of this formula, one from the Materials Project in space group C2/m."]}, "run_times": {"this_property": ["Our DFT code, r²SCAN single point, 13 runs (12 atoms, 72 k-points): 14 to 28 s each on 4 vCPUs (AMD EPYC), summing to 5.0 min.", "Our DFT code, r²SCAN single point, 29 runs (24 atoms, 36 k-points): 10 to 17 s each on 16 vCPUs (AMD EPYC), summing to 6.0 min.", "Our DFT code, r²SCAN DFPT permittivity and Born charges with their ground state (12 atoms, 75 k-points, further k-points of its own for the field's response): 8 s on 16 vCPUs (AMD EPYC).", "phonopy, phonon spectrum and thermal properties from given force constants (12 atoms): 7 s on 4 vCPUs (Intel Xeon).", "phonopy, phonon density of states from given force constants (12 atoms): 3 s on 4 vCPUs (Intel Xeon).", "phonopy, phonon dispersion from given force constants (12 atoms): 1 s on 4 vCPUs (Intel Xeon).", "Together these used 2.0 vCPU-hours."]}}